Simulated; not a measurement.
{"what": "The least recoil energy that knocks HfBr off a surface, as in sputtering and in the ion step of plasma atomic layer etching", "surface": "bare amorphous HfO₂, then modified (added HBr: 1 in the cell, or 0.8 per nm²)", "kick": "It's given to the group HfBr, led by its Hf, along the outward normal. All its atoms get the same velocity, whereas a real collision usually hits one. Of a recoil of the Hf alone, only 69% would be the motion of the group as a whole, so its threshold could be quite different.", "series": "Other records change the material, its ending, the modifier, its coverage, the kicked atoms or the angle.", "method": "Born–Oppenheimer molecular dynamics in plane-wave PAW DFT, with r²SCAN in VASP, a cutoff of 400 eV and no dipole correction. It has Γ alone, Gaussian smearing of 0.08 eV, whose free energy it follows, and the PAW files Br, H, Hf_pv and O.", "search": "The kicked atoms are given one common velocity, and the rest start still, at 0 K. Velocity Verlet moves them on VASP's forces, with no thermostat and a time step that keeps each move under about 0.1 Å. As bonds stretch, the electrons are solved again from spin-polarised starts, and a lower state is taken. A trial near the threshold then goes back to about where that state became the lower. The energy that it still gains is added to the outward motion of the kicked atoms and their ligands. A trial ends once the leading atom has turned back, or has come clear, with whatever it carries, by 2.5 Å more than the covalent radii's sum and at least 4 Å, or by 0.8 Å less once it's over the whole slab and pulled by under 0.2 eV/Å. One that does neither in 1.6 ps or 700 steps, or that nears the slab's next image, counts as not leaving. One that is clear counts as leaving if it has energy to spare. That is its kinetic energy along the normal, less the binding that remains and the numerical drift of the total energy, of which a hot molecule, or one with atoms that weren't kicked, is charged only its rise's share. The binding comes from the slab and the fragment calculated apart, each neutral and as it stands. Kicks are tried until one that takes it off and one that doesn't lie within 6%. That assumes that a stronger kick never does less, which can fail where the atom runs into others or can take them with it. Where that seemed likely, a weaker kick was tried too.", "limits": "This is one site and one direction, and counts only the first flight. What leaves is taken to be neutral, and the electrons stay in their lowest state that was found. Their total spin is free to change, which a real flight may be too quick for, and would then cost more. There are no vibrations, which would spread the threshold, and no spin–orbit coupling, which would lower it for a heavy open-shell atom. It isn't the ion energy at which sputtering begins, since an ion passes on only part of its energy, and that has to be turned outwards.", "check_against_measurements": "Three thresholds in r²SCAN were checked against electron-beam damage. A threshold's largest part is the energy to free an atom, which was checked by 24 elements' cohesive energies, without zero-point or spin–orbit terms. In r²SCAN those are a mean of 0.36 eV (6%) off, and the differences between elements 0.51 eV (25%), of which 94% have the right sign. The three thresholds meet the marks that were set beforehand, and those differences miss theirs, of 20%. Neither check has a surface of this sort, so it's unchecked.", "slab": "Hf₂₈BrH₇O₅₉, over 119 Å². The slab was cut from a glass that the learned potential PET-MAD-S 1.6 quenched from the melt, and that r²SCAN+rVV10 relaxed to zero stress. Its lower part is held, and carries three split water molecules. That potential placed the water, and annealed the slab, and r²SCAN+rVV10 then chose among several forms. Of the surface before its modification: This is one patch of 1.2 nm² of one glass, whose sites differ from each other and from other patches'. The modified layer is the lowest, in r²SCAN+rVV10 in our DFT code, of those that learned potentials proposed after 5,020 trial structures. A plasma leaves a layer that is less ordered, and often thicker. Its lattice is r²SCAN+rVV10's, from our DFT code. Its free atoms were relaxed in r²SCAN in VASP, to a largest force of 0.03 eV/Å.", "threshold_in_r²SCAN": {"eV": 25.0, "between_eV": [24.29, 25.63], "found": "as the middle of those two kicks, to within 2.7%", "the_Hf_leaves_just_above_it_as": "HfBrO₂"}, "the_kicked_atoms": {"about": "In r²SCAN, before the kick. Bonds are judged by distance, up to 1.25 times the covalent radii's sum, but none is counted between a compound's cations, and only one for an H on a non-metal. Bader's charges scatter by about 0.1 e between like atoms.", "kicked_mass_Da": 258.4, "depth_of_the_Hf_under_the_highest_atom_Å": 2.37, "bonds_to_the_rest_Å": {"Hf–O": [2.04, 2.04, 2.16, 2.2, 2.2]}, "bonds_within_the_group_Å": {"Hf–Br": [2.55]}, "Bader_charges_e": {"the_kicked_Hf": 2.56, "the_whole_group": 1.92, "mean_of_the_atoms_that_hold_it": {"O": -1.31}}, "the_slab's_gap_on_these_k_points_eV": 4.21}, "frozen_removal_energy": {"about": "The energy to take the kicked atoms far away with every atom frozen, theirs and the slab's, as single points on the r²SCAN structure. The slab and the free atoms are each neutral, and each the lowest that a few starting spins led to. The other methods start from r²SCAN's electronic states, and only rVV10 has long-range dispersion. Nothing relaxes, so it's more than a desorption energy.", "eV": {"r²SCAN": 19.69, "r²SCAN+rVV10": 20.11, "PBEsol": 19.43, "RPBE": 17.36, "HSE06": 19.71}, "the_methods": "agree that it costs energy", "spread_eV": 2.75, "spread_%_of_r²SCAN's": 14.0, "moments_in_r²SCAN_μB": {"free HfBr": 1, "the slab that is left": 3.0}}, "trials_in_r²SCAN": [{"kick_eV": 24.29, "outcome": "the Hf turned back", "after_fs": 414, "steps_calculated": 277, "highest_rise_of_the_group's_centre_Å": 6.99, "drift_of_the_total_energy_%_of_the_kick": 3.7}, {"kick_eV": 25.63, "outcome": "HfBrO₂ leaves", "after_fs": 369, "steps_calculated": 246, "highest_rise_of_the_group's_centre_Å": 8.26, "kinetic_energy_along_the_normal_eV": 2.68, "binding_that_remains_eV": 0.98, "spare_eV": 1.45, "gained_by_changes_of_spin_state_eV": 0.02, "drift_of_the_total_energy_%_of_the_kick": 2.7}, {"kick_eV": 26.02, "outcome": "HfBrO₂ leaves", "after_fs": 331, "steps_calculated": 221, "highest_rise_of_the_group's_centre_Å": 7.97, "kinetic_energy_along_the_normal_eV": 3.79, "binding_that_remains_eV": 1.41, "spare_eV": 2.13, "gained_by_changes_of_spin_state_eV": 0.03, "drift_of_the_total_energy_%_of_the_kick": 2.4}, {"kick_eV": 27.87, "outcome": "HfBrO₂ leaves", "after_fs": 267, "steps_calculated": 178, "highest_rise_of_the_group's_centre_Å": 7.45, "kinetic_energy_along_the_normal_eV": 6.62, "binding_that_remains_eV": 0.94, "spare_eV": 5.44, "gained_by_changes_of_spin_state_eV": 0.01, "drift_of_the_total_energy_%_of_the_kick": 1.9}], "the_slowest_flight_that_left": {"about": "In r²SCAN, after the kick of 25.63 eV. The rise, the kinetic energy and the pull are along the normal, for the centre of mass of the kicked atoms with any ligands that hung on them, less any that have broken away. Their moment is that within the PAW spheres, which hold only part of it.", "columns": ["fs", "rise_Å", "kinetic_energy_eV", "the_cell's_potential_energy_eV", "pull_back_eV_per_Å", "moment_μB"], "rows": [[11.8, 0.51, 24.22, 1.31, 4.94, 0.0], [23.8, 1.01, 21.19, 3.47, 6.92, 0.0], [37.3, 1.52, 17.56, 5.33, 7.03, 0.0], [52.3, 2.03, 14.22, 7.39, 5.63, 0.0], [67.3, 2.5, 11.95, 9.37, 4.63, 0.0], [85.3, 3.01, 9.71, 10.15, 3.21, 0.0], [104.8, 3.52, 9.12, 11.24, 0.22, 0.0], [124.3, 4.02, 7.71, 12.79, 4.98, 0.0], [146.8, 4.52, 6.23, 12.59, 0.63, 0.0], [170.8, 5.03, 5.47, 14.15, 1.11, 0.0], [194.8, 5.51, 5.67, 14.25, 0.01, 0.0], [220.3, 6.02, 4.98, 15.18, 1.89, 0.0], [247.3, 6.5, 3.35, 15.74, 2.06, 0.0], [280.3, 7.01, 2.85, 16.38, 0.82, 0.0], [313.3, 7.51, 3.11, 17.21, 2.14, 0.0], [349.3, 8.02, 2.31, 17.31, 2.84, 0.06]], "hardest_pull_eV_per_Å": 7.13, "at_a_rise_of_Å": 1.3, "as_HfBrO₂_comes_clear": {"angle_from_the_normal_deg": 28, "kinetic_energy_of_its_sideways_motion_eV": 0.77, "kinetic_energy_of_its_rotation_and_vibration_eV": 1.28, "kinetic_energy_of_the_slab_eV": 4.32, "largest_move_of_an_atom_of_the_slab_Å": 2.68}}, "tests_of_the_method": {"The frozen removal energy in r²SCAN on a shifted 2×2 mesh": {"eV": 19.72, "difference_eV": 0.03, "difference_%": 0.2}}, "structure": {"about": "In Å, with atoms counted from 0.", "cell": [[11.045, 0.0, 0.0], [-0.301, 10.819, 0.0], [0.0, 0.0, 25.8]], "symbols": ["O", "O", "O", "Hf", "Hf", "O", "O", "O", "Hf", "O", "Hf", "Hf", "O", "O", "O", "O", "O", "Hf", "O", "Hf", "Hf", "O", "O", "O", "O", "O", "O", "Hf", "O", "O", "Hf", "O", "Hf", "Hf", "O", "Hf", "O", "O", "O", "Hf", "O", "H", "H", "O", "H", "H", "O", "H", "H", "O", "Hf", "O", "O", "O", "O", "O", "Hf", "Hf", "O", "O", "Hf", "O", "O", "Hf", "O", "O", "O", "O", "Hf", "O", "Hf", "O", "Hf", "O", "O", "O", "O", "Hf", "O", "Hf", "O", "Hf", "Hf", "O", "O", "O", "O", "Hf", "O", "O", "O", "O", "Hf", "H", "Br"], "positions": [[4.261, 1.958, 4.916], [9.528, 8.735, 4.066], [10.165, 4.413, 4.75], [1.026, 4.792, 4.981], [-0.088, 9.996, 4.558], [4.146, 7.474, 2.655], [6.901, 8.256, 4.61], [1.971, 3.436, 3.627], [3.057, 7.979, 4.209], [5.046, 4.194, 6.951], [2.333, 1.742, 4.914], [5.618, 2.347, 6.356], [9.872, 0.572, 5.287], [7.57, 2.533, 5.751], [1.544, 9.102, 3.87], [0.983, 5.385, 6.872], [2.018, 6.307, 4.3], [8.725, 8.243, 5.782], [9.403, 6.454, 6.39], [8.717, 4.309, 6.109], [5.617, 9.168, 6.042], [10.53, 9.066, 6.431], [4.279, 2.08, 8.061], [5.564, 0.263, 6.567], [1.72, 0.124, 5.932], [3.958, 7.954, 6.117], [6.887, 7.56, 6.973], [8.797, 1.012, 6.78], [7.66, 9.826, 6.836], [9.74, 2.813, 7.216], [-0.152, 6.857, 7.828], [7.726, 4.499, 7.956], [0.732, 10.249, 7.7], [0.517, 3.438, 7.92], [1.548, 3.061, 6.13], [6.206, 5.764, 7.69], [1.466, 8.172, 7.661], [6.846, 1.814, 8.203], [5.192, 9.052, 8.168], [3.387, 7.977, 8.179], [6.962, 5.309, 5.578], [6.879, 6.044, 4.958], [6.892, 8.544, 3.691], [1.034, 0.885, 3.479], [0.503, 1.544, 3.021], [2.618, 3.776, 3.006], [4.565, 9.685, 4.312], [4.377, 10.627, 4.22], [3.936, 6.808, 2.0], [4.172, 6.143, 8.304], [4.014, 3.961, 8.745], [9.423, 8.082, 8.84], [9.931, 0.19, 8.287], [10.334, 5.057, 8.614], [5.768, 4.434, 9.617], [2.808, 10.184, 8.549], [5.142, 0.291, 8.636], [7.391, 8.716, 8.741], [0.973, 1.487, 8.363], [3.829, 2.864, 10.574], [7.462, 3.133, 9.62], [-0.061, 3.124, 10.18], [0.49, 6.84, 9.955], [5.064, 4.273, 11.746], [6.785, 6.892, 9.401], [0.468, 9.93, 9.717], [4.447, 0.236, 10.518], [6.676, 10.434, 9.574], [10.744, 1.045, 10.012], [8.413, 4.721, 10.661], [10.401, 5.153, 10.599], [8.739, 1.653, 10.396], [2.286, 10.088, 10.75], [2.043, 4.059, 9.131], [6.313, 2.58, 11.208], [7.932, 8.659, 10.94], [3.048, 8.121, 10.248], [10.284, 8.553, 10.798], [6.272, 5.754, 12.315], [7.595, 6.537, 11.183], [4.476, 2.943, 13.09], [7.674, 10.757, 11.254], [5.001, 1.257, 12.169], [1.551, 1.247, 11.084], [9.695, 10.444, 11.41], [6.646, 0.266, 12.627], [0.964, 4.934, 11.808], [1.934, 3.272, 10.996], [9.589, 6.783, 11.652], [3.423, 5.28, 11.159], [3.144, 10.642, 12.661], [1.031, 8.643, 11.808], [2.09, 6.791, 11.462], [2.747, 10.336, 13.485], [2.989, 7.091, 13.834]], "held_atoms": [0, 1, 2, 3, 4, 5, 6, 7, 8, 9, 10, 11, 12, 13, 14, 15, 16, 17, 18, 19, 20, 21, 22, 23, 24, 25, 26, 27, 28, 29, 30, 31, 32, 33, 34, 35, 36, 37, 38, 39, 40, 41, 42, 43, 44, 45, 46, 47, 48], "kicked_atoms": [92, 94], "direction_of_the_kick": [0, 0, 1], "moves_of_over_0.2_Å_by_the_end_of_the_trial_at_25.63_eV": {"O 51": [-0.26, 0.19, -0.09], "O 52": [0.22, -0.1, -0.06], "O 54": [-0.13, -0.54, 0.14], "O 55": [-0.06, 0.26, 0.0], "Hf 57": [-0.14, -0.14, 0.06], "O 59": [-0.68, 1.18, 2.32], "Hf 60": [-0.11, -0.21, -0.03], "O 62": [-0.51, 0.21, 0.02], "Hf 63": [-0.27, -0.04, 2.0], "O 64": [-0.04, -0.21, -0.01], "O 66": [-0.03, 0.25, -0.05], "O 69": [-0.2, -0.14, 0.04], "Hf 70": [-0.27, 0.06, 0.08], "O 71": [0.2, -0.09, -0.13], "Hf 72": [0.06, 0.19, -0.22], "O 73": [0.15, 0.13, 0.35], "O 74": [0.3, -0.85, -0.15], "O 75": [-0.28, -0.19, -0.02], "O 76": [-0.13, 0.35, -0.13], "Hf 77": [-0.47, -0.09, 0.01], "O 78": [-0.3, -0.11, 0.4], "Hf 79": [-0.31, -0.36, 0.14], "O 80": [0.84, -0.47, 0.48], "Hf 81": [-0.24, 0.08, -0.07], "Hf 82": [0.17, -0.37, 0.15], "O 83": [-0.09, 0.17, 0.13], "O 85": [-0.13, -0.6, 0.03], "O 86": [-0.39, -0.11, 0.01], "Hf 87": [-0.21, 0.15, 0.27], "O 88": [-0.36, -0.06, 0.25], "O 89": [0.45, -1.06, 7.44], "O 91": [2.42, -1.73, 7.24], "Hf 92": [1.47, -1.38, 8.47], "H 93": [-0.47, 0.65, -0.53], "Br 94": [-1.31, -2.57, 7.78]}}, "run_times": ["r²SCAN relaxation in VASP (95 atoms): 631 s on 16 vCPUs (AMD EPYC).", "single point in VASP (r²SCAN), 7 runs (91 to 95 atoms): 155 to 1,410 s each on 16 vCPUs (AMD EPYC, Intel Xeon).", "single points of a free atom or molecule in VASP, in several spin states (r²SCAN), 4 runs (2 to 4 atoms): 149 to 383 s each on 16 vCPUs (AMD EPYC, Intel Xeon).", "a leg of a r²SCAN trajectory in VASP, 22 runs (95 atoms): 1,122 to 4,967 s each on 16 vCPUs (AMD EPYC, Intel Xeon).", "single points in VASP (r²SCAN, r²SCAN+rVV10, PBEsol, RPBE), 2 runs (93 to 95 atoms): 280 to 664 s each on 16 vCPUs (Intel Xeon).", "single points of a free atom or molecule in VASP, in several spin states (r²SCAN, r²SCAN+rVV10, PBEsol, RPBE) (2 atoms): 283 s on 16 vCPUs (Intel Xeon).", "r²SCAN single point in VASP, with Bader's charges by critic2 (95 atoms): 205 s on 16 vCPUs (Intel Xeon).", "single points in VASP (r²SCAN, HSE06), 2 runs (93 to 95 atoms): 1,054 to 3,964 s each on 16 vCPUs (AMD EPYC).", "single points of a free atom or molecule in VASP, in several spin states (r²SCAN, HSE06) (2 atoms): 259 s on 16 vCPUs (AMD EPYC)."]}